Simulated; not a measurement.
{"subject": "In₂O₃ with H on 1.04% of the O sites (4.8×10²⁰ cm⁻³)", "series": ["Dopants on 1.04% of the O sites of In₂O₃ (4.8×10²⁰ cm⁻³)", "H on O in In₂O₃"], "host": {"name": "In₂O₃", "space_group": "Ia-3", "conventional_vectors_ang": {"a": [0.0, 0.0, -10.157], "b": [0.0, 10.157, 0.0], "c": [10.157, 0.0, 0.0]}, "about": "Its lattice was relaxed beforehand in our DFT code, with r²SCAN.", "conduction_edge_at": "Γ", "valence_edge_at": "0.19 of the way from Γ to H"}, "cell": {"about": "One neutral dopant in a periodic cell with the undoped lattice, so the dopants form an ordered array, all of them substitutional, with no pairs, clusters or compensating defects. It doesn't show whether so much can be dissolved, or how much of it would be active in a real sample. In particular, one neutral dopant can't form a negative DX centre by taking another's electron.", "formula": "In64O95H", "nearest_dopants_apart_ang": 14.4, "vectors_ang": [[0.0, 10.157, 10.157], [10.157, 0.0, 10.157], [10.157, 10.157, 0.0]]}, "structure": {"method": "r²SCAN in VASP 6.6.1 (our patched build), on a k-mesh of 3×3×3, through Γ, with our own optimiser. PBEsol first relaxed 6 starts with no symmetry in a cell of 80 atoms: the dopant on its site, with its neighbours moved out or in, with a bond broken in either of two ways, and shaken. r²SCAN then relaxed the lowest few there, each with the symmetry that it nearly had, and the best once more with no symmetry and a bond stretched. The lowest, and up to three others that might be lower at this concentration, were then relaxed in this cell. A form with less symmetry is taken only if it's lower by about 0.03 eV. In r²SCAN, a dopant whose valence differs from the replaced atom's began with a moment, and unless one is given lost it, or was lower without it. A hybrid's own relaxation, which wasn't run, might trap a carrier that this leaves free.", "site": "O site, beside 4 In", "point_group": "1", "keeps_the_site's_symmetry": true, "dopant's_move_ang": 0.2, "bonds_ang": ["In 2.050", "In 2.167", "In 2.458", "In 2.496"], "the_replaced_atom's_bonds_ang": ["In 2.135", "In 2.183", "In 2.205", "In 2.228"], "atoms_near_the_dopant_ang": ["H 0.000 0.000 0.000", "In -0.791 1.098 1.539", "In -0.794 -1.479 -1.370", "In 1.479 -1.525 1.237", "In 1.869 0.807 -1.445", "O 0.665 -0.115 2.648", "O -1.712 2.182 -0.017", "O 0.594 -0.462 -2.678", "O 0.652 -2.718 -0.358", "O 2.838 -0.438 0.047", "O -2.099 -0.482 2.297", "O -2.177 -0.109 -2.302", "O -2.103 -2.404 0.081", "O 0.652 2.291 -2.305", "O 0.563 2.648 2.296", "O 2.894 2.305 -0.379", "O 0.216 -2.892 2.402", "In -0.778 1.102 -3.537", "In -3.320 1.435 -1.350", "In -0.776 3.650 -1.349", "In -0.770 -1.456 3.725", "In -3.663 -1.444 1.193", "In -0.784 -3.988 0.863", "O -2.192 2.284 2.755"]}, "lattice_strain": {"method": "r²SCAN in VASP 6.6.1 (our patched build): the doped cell's stress, less the undoped cell's and corrected for the plane waves' cutoff and the forces left on its atoms, over the host's stiffness. This is the strain that would free the cell, to first order, averaged over the dopant's orientations. It includes the free carriers' own effect. The bands below are at the undoped lattice, and the gap's further change is the undoped host's under this strain, in r²SCAN.", "known_error": "Against measured lattices, for 17 dopants in Si, Ge, diamond, GaAs, GaSb and two oxides, the median error in the strain over the dopants' density was 0.25 Å³, or 9%, with every sign right, which passed our check. In those oxides, Nb's in SrTiO₃ was 1% too large, and Sn's in In₂O₃ 37% too small. It has no layered host.", "mean_linear_strain_percent": 0.087, "linear_strain_over_the_dopants'_density_ang3": 1.82, "gap's_further_change_eV": -0.015}, "bands": {"method": "Each method is a self-consistent run in VASP 6.6.1 (our patched build) on the structure above, with a Gaussian smearing of 0.08 eV and no spin–orbit coupling. Our own script unfolds its orbitals by projecting them on the host's Bloch states. A doped cell's band edge is where most of the weight of the host's edge state has gone, so the dopant's own states may lie in the gap beyond it. Where the dopant splits degenerate states, an edge or valley is the mean of those that fold onto one k-point of the cell. Changes are from the same cell with no dopant, and an edge's own shift is against the mean potential at the cores of the host's atoms beyond the dopant's neighbours. A share on an atom is that of the weight within all the atoms' spheres. Carriers count as free where over half of their orbital (or 35%, if that gives a whole number of them) lies on the host's few states nearest the edge, or nearly all on its nearest dozen, and the edge itself holds some. Two filled orbitals that share one such state evenly count as one. The plane waves reach 430 eV, with the PAW files H_GW, In_d_GW and O_GW. The undoped host's Fermi surface for that many carriers comes from fine k-meshes of its primitive cell, in the same method, at 0 K, and gives the rigid bands' values. The unfolded band's shift and slope at one pair of k-points then give the values with the dopant, and those with the same carriers in a uniform background in its place. Those points lie away from the array's Bragg planes, on HSE06's surface for the nearest of 0.5, 1, 2 or 3 carriers in the cell. An ordered array also slows an orbital just by mixing in the host's states that it folds nearby, as a random alloy wouldn't. So the slope is divided by that which the same mixture of up to 14 of the nearest would have in the rigid bands. The Fermi level and the edges keep the array's repulsion between those states, except among nearly level ones, whose mean is taken. The optical mass is ne²/ε₀ωp², with ωp unscreened, so a measured plasma edge lies lower by about √ε∞. It has no enhancement by phonons. None of these functionals has the carriers' dynamical screening, which narrows a real doped crystal's gap, and only the hybrid has part of their exchange. The absorption edge is the lowest vertical transition that the carriers don't block, whether or not it's allowed, with no excitons or band tails. The band that holds no carriers is taken to shift as its edge does. The array folds host states near the conduction edge onto each other, and the dopant's self-consistent potential mixes them. The scattering potential is the root-mean-square matrix element between those that first become nearly level, about 0.99 eV from the edge and 0.54 Å⁻¹ apart, times the cell's volume. Where a second band is nearly level at the same wavevector, the mean includes the element with it too, which may be zero by symmetry. In the Born approximation the rate of scattering between them goes as its square. It isn't a mobility, and says nothing of scattering between other states. It's left out where the dopant mixes them strongly with further levels.", "known_error": "The masses missed our check against measured plasma energies: for 10 pairs of host and dopant, HSE06's median error was 32%, and the meta-GGAs' 19 to 34%. In HSE06, Mo in In₂O₃ got no mass, and counts as a miss. P in Ge was within 1%, Sn in In₂O₃ about 10% too light, C in GaAs 45% too heavy, and Nb in SrTiO₃ 65% too light. Two labs' masses for Al in ZnO themselves differ by a factor of 1.8. The rise of the absorption edge, or of the Fermi level over the valence edge, missed our check: for 10 donors in oxides and GaN, HSE06's was always above the measured one, by a median of 0.24 eV, or 82%, and the meta-GGAs' by 0.23 to 0.29 eV. It had the right order in 39 of the 41 pairs of one lab's samples that differ by over 0.05 eV. The gap's narrowing by carriers missed our check: for Si in β-Ga₂O₃ and Zn in GaAs, HSE06 gave only about 12% of that inferred from measurements, and the meta-GGAs about 5%. In our tests on F in ZnO and Al in Si, a cutoff of 620 eV with finer grids moved the meta-GGAs' change of gap, Fermi level and mass by at most 1%. For Al in 54 atoms of Si, a finer k-mesh moved HSE06's by 3%, 1% and under 1%. The array's shape matters. For 147 dopants in two shapes of cell, scaled to one concentration, r²SCAN's change of gap differed by a median of 0.012 eV (28% of it), and for one in ten by over 0.04 eV, or more than its own size. Between two shapes of cell, for 120 donors and acceptors in r²SCAN, the dopant's effect on the Fermi level differed by a median of 0.006 eV (2% of its depth), and for one in ten by over 0.04 eV (9%). Its effect on the mass differed by under 4% of the mass for nine in ten. ", "r²SCAN, a meta-GGA": {"k_mesh": "3×3×3, through Γ", "spin": "It was run without spin.", "outcome": "Each dopant gives 1 free electron to the host's conduction band, or 4.8×10²⁰ cm⁻³.", "undoped_gap_eV": 1.647, "gap_change_eV": 0.117, "conduction_edge": {"shift_eV": 0.106, "weight_kept_percent": 95, "on_the_dopant_percent": 1.4}, "valence_edge": {"shift_eV": -0.011, "weight_kept_percent": 97, "on_the_dopant_percent": 0.0, "split_between": [{"shift_eV": -0.147, "weight_percent": 8}, {"shift_eV": -0.003, "weight_percent": 90}]}, "free_electrons": {"with_the_dopant": {"fermi_level_above_the_conduction_edge_eV": 0.77, "fermi_level_above_the_valence_edge_eV": 2.534, "absorption_edge's_rise_eV": 0.892, "optical_mass_in_electron_masses": 0.347, "unscreened_plasma_energy_eV": 1.38}, "undoped_in_a_uniform_background": {"gap_change_eV": -0.009, "fermi_level_above_the_conduction_edge_eV": 0.846, "absorption_edge's_rise_eV": 0.842, "optical_mass_in_electron_masses": 0.328, "unscreened_plasma_energy_eV": 1.42}, "undoped_with_rigid_bands": {"fermi_level_above_the_conduction_edge_eV": 0.845, "absorption_edge's_rise_eV": 0.849, "optical_mass_in_electron_masses": 0.329, "unscreened_plasma_energy_eV": 1.42, "states_at_the_fermi_level_per_eV_cm3": 1.1e+21}, "rigid_bands'_change_with_spin_orbit_coupling": {"fermi_level's_depth_eV": -0.001, "optical_mass_percent": 0}}, "band_at_the_fermi_surface": {"slope_over_the_undoped_band's": 0.95, "with_only_the_seven_nearest_put_down_to_the_array": 0.95, "with_the_array's_own_slowing": 0.92, "weight_kept_percent": 95, "on_the_dopant_percent": 0.5, "mostly_in_its_shell": "s", "on_the_replaced_atom_when_undoped_percent": 0.4}, "scattering_potential_for_electrons_eV_ang3": 160.0}, "TASK, a meta-GGA made for band gaps": {"k_mesh": "3×3×3, through Γ", "spin": "It was run without spin.", "outcome": "Each dopant gives 1 free electron to the host's conduction band, or 4.8×10²⁰ cm⁻³.", "undoped_gap_eV": 2.666, "gap_change_eV": 0.073, "conduction_edge": {"shift_eV": 0.062, "weight_kept_percent": 97, "on_the_dopant_percent": 1.0}, "valence_edge": {"shift_eV": -0.011, "weight_kept_percent": 97, "on_the_dopant_percent": 0.0, "split_between": [{"shift_eV": -0.155, "weight_percent": 8}, {"shift_eV": -0.002, "weight_percent": 90}]}, "free_electrons": {"with_the_dopant": {"fermi_level_above_the_conduction_edge_eV": 0.707, "fermi_level_above_the_valence_edge_eV": 3.446, "absorption_edge's_rise_eV": 0.786, "optical_mass_in_electron_masses": 0.362, "unscreened_plasma_energy_eV": 1.35}, "undoped_in_a_uniform_background": {"gap_change_eV": -0.025, "fermi_level_above_the_conduction_edge_eV": 0.761, "absorption_edge's_rise_eV": 0.742, "optical_mass_in_electron_masses": 0.344, "unscreened_plasma_energy_eV": 1.38}, "undoped_with_rigid_bands": {"fermi_level_above_the_conduction_edge_eV": 0.758, "absorption_edge's_rise_eV": 0.764, "optical_mass_in_electron_masses": 0.345, "unscreened_plasma_energy_eV": 1.38, "states_at_the_fermi_level_per_eV_cm3": 1.1e+21}}, "band_at_the_fermi_surface": {"slope_over_the_undoped_band's": 0.95, "with_only_the_seven_nearest_put_down_to_the_array": 0.95, "with_the_array's_own_slowing": 0.93, "weight_kept_percent": 96, "on_the_dopant_percent": 0.5, "on_the_replaced_atom_when_undoped_percent": 0.4}, "scattering_potential_for_electrons_eV_ang3": 150.0}, "LAK, a meta-GGA made for gaps and bonding": {"k_mesh": "3×3×3, through Γ", "spin": "It was run without spin.", "outcome": "Each dopant gives 1 free electron to the host's conduction band, or 4.8×10²⁰ cm⁻³.", "undoped_gap_eV": 1.917, "gap_change_eV": 0.109, "conduction_edge": {"shift_eV": 0.098, "weight_kept_percent": 96, "on_the_dopant_percent": 1.2}, "valence_edge": {"shift_eV": -0.011, "weight_kept_percent": 97, "on_the_dopant_percent": 0.0, "split_between": [{"shift_eV": -0.141, "weight_percent": 8}, {"shift_eV": -0.002, "weight_percent": 90}]}, "free_electrons": {"with_the_dopant": {"fermi_level_above_the_conduction_edge_eV": 0.748, "fermi_level_above_the_valence_edge_eV": 2.773, "absorption_edge's_rise_eV": 0.86, "optical_mass_in_electron_masses": 0.353, "unscreened_plasma_energy_eV": 1.37}, "undoped_in_a_uniform_background": {"gap_change_eV": -0.002, "fermi_level_above_the_conduction_edge_eV": 0.814, "absorption_edge's_rise_eV": 0.815, "optical_mass_in_electron_masses": 0.334, "unscreened_plasma_energy_eV": 1.4}, "undoped_with_rigid_bands": {"fermi_level_above_the_conduction_edge_eV": 0.813, "absorption_edge's_rise_eV": 0.817, "optical_mass_in_electron_masses": 0.334, "unscreened_plasma_energy_eV": 1.4, "states_at_the_fermi_level_per_eV_cm3": 1.1e+21}}, "band_at_the_fermi_surface": {"slope_over_the_undoped_band's": 0.95, "with_only_the_seven_nearest_put_down_to_the_array": 0.95, "with_the_array's_own_slowing": 0.93, "weight_kept_percent": 96, "on_the_dopant_percent": 0.5, "on_the_replaced_atom_when_undoped_percent": 0.4}, "scattering_potential_for_electrons_eV_ang3": 150.0}, "no_result": {"HSE06": "It wasn't run in this cell."}, "agreement": "The methods agree on the number of free carriers. At the undoped lattice the gap widens in r²SCAN, TASK and LAK. Against the rigid bands', the optical mass changes by no more than 8% in r²SCAN, TASK and LAK."}, "run_times": ["PBEsol relaxation of a doped cell in VASP, 6 runs (80 atoms): 478 to 993 s each on 8 vCPUs (AMD EPYC).", "r²SCAN relaxation of a doped cell in VASP, 5 runs (80 to 160 atoms): 1,314 to 28,417 s each on 32 vCPUs (AMD EPYC, Intel Xeon).", "r²SCAN bands of the doped cell in VASP (160 atoms): 12,939 s on 32 vCPUs (AMD EPYC).", "r²SCAN bands of the undoped cell in VASP (160 atoms): 5,321 s on 32 vCPUs (Intel Xeon).", "r²SCAN bands of the undoped cell with carriers in a uniform background in VASP (160 atoms): 2,669 s on 32 vCPUs (Intel Xeon).", "TASK bands of the doped cell in VASP (160 atoms): 26,862 s on 32 vCPUs (AMD EPYC).", "TASK bands of the undoped cell in VASP (160 atoms): 5,901 s on 32 vCPUs (AMD EPYC).", "TASK bands of the undoped cell with carriers in a uniform background in VASP (160 atoms): 4,263 s on 32 vCPUs (Intel Xeon).", "LAK bands of the doped cell in VASP (160 atoms): 12,900 s on 32 vCPUs (AMD EPYC).", "LAK bands of the undoped cell in VASP (160 atoms): 6,269 s on 32 vCPUs (AMD EPYC).", "LAK bands of the undoped cell with carriers in a uniform background in VASP (160 atoms): 4,341 s on 32 vCPUs (AMD EPYC).", "r²SCAN stress of the doped cell in VASP (160 atoms): 17,132 s on 32 vCPUs (Intel Xeon).", "r²SCAN stress of the undoped cell in VASP (160 atoms): 5,708 s on 32 vCPUs (Intel Xeon)."]}